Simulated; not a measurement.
{"formula": "TlLuTe2", "space_group": "R-3m", "property": "doping limits", "method": {"name": "r²SCAN+rVV10 supercells of the charged native defects, at one k-point, corrected for their size, and set against HSE06's band edges", "program": "VASP 6.6.1, with our DFT code for the band edges and the permittivity, and pydefect 0.10.1 for the correction", "known_error": "Where two crystals' limits differed by 0.75 eV or more, the one with the lower value had reached the higher measured carrier density in 26 of 26 p-type pairs, mostly against three oxides, and 36 of 47 n-type ones, and in wide gaps the limits can be too hopeful by 0.7 eV or more."}, "notes": ["The limits are from vacancies of Tl, Lu and Te; interstitial Tl, Lu and Te; the antisites Te on Lu, Te on Tl, Lu on Te, Lu on Tl, Tl on Te and Tl on Lu. Net charges are in brackets, with any spin. With its electrons paired, each is taken at its usual charges, or, if it has none, at growing charges of both signs, up to one that is too great for it, and beyond 4 only as far as its ions' full charges lead. Unpaired electrons are tried where one of those states has a level for them. A listed state needn't be the defect's stable one anywhere in the gap, and at a high charge may include carriers that the host traps beside it. The supercell has 48 atoms, and its images lie 12.1 Å apart. There, at one mean-value k-point, away from Γ, VASP relaxed 66 defect structures with PBEsol, and then, with r²SCAN+rVV10, each defect's best at each charge that it held. A relaxation stops, often at its first step in the second functional, once it is predicted to gain under 4 meV more in the first or 8 meV in the second, and that gain is counted. One that runs out of steps may have up to 50 meV left. The size correction (after Kumagai and Oba) uses a static permittivity of 19 to 23 by axis.", "A limit is the Fermi level at which the first of these native defects costs nothing, and says nothing of whether a dopant dissolves or is shallow.", "The remaining notes are on the crystal's structure and ground state.", "Without spin–orbit coupling, a narrow gap in r²SCAN+rVV10 of a compound of Sb, Te, Hg or Tl can be too wide as well as too narrow.", "With spin–orbit coupling a gap in r²SCAN+rVV10 is usually too narrow, so it needn't be nearer the real one than the gap without."], "structure": {"cell": {"a": 4.336, "c": 24.289}, "sites": [["Tl", "3a", 0, 0, 0], ["Lu", "3b", 0, 0, 0.5], ["Te", "6c", 0, 0, 0.2369]], "relaxed_in": "r²SCAN+rVV10", "starting_structure": "a calculated one from the Materials Project"}, "values": {"host_band_gap_eV": 0.96, "p_type_limit_above_valence_band_eV": -1.39, "n_type_limit_below_conduction_band_eV": 0.51, "growth_for_these_limits": "the best for each doping"}, "ground_state": {"method": "r²SCAN+rVV10", "program": "our DFT code", "energy_above_hull_meV_per_atom": 0, "magnetic_order": "none"}, "notes_on_the_results": {"notes": ["Aligned by the mean electrostatic potential, HSE06's valence-band top lies 0.07 eV below r²SCAN+rVV10's, and its conduction-band bottom 0.16 eV above r²SCAN+rVV10's, whose gap is 0.73 eV with the supercell's settings. These values leave out spin–orbit coupling, which narrows the ground state's gap by 0.14 eV. The chemical potentials are bounded by the crystal's competing phases, calculated in our DFT code with r²SCAN+rVV10 at 0 K. Any lower form of its own formula is ignored.", "p-type limit: −1.39 eV, counted from the valence-band top into the gap, and so inside the band. Only with the Fermi level there would Lu on Tl (2+) and Te on Lu (+) cost nothing. This is in the growth that favours p-type doping most, with chemical potentials, counted from the elements at 0 K, of −0.46 eV for Tl, −3.91 eV for Lu and −0.12 eV for Te, in equilibrium with solid Tl₉LuTe₆ (structure by analogy). The limit depends on how stable solid Tl₉LuTe₆ really is, for which only a predicted structure was used.", "In that growth, with the Fermi level at the valence-band top, the formation energies, in the order in which the donors would pin it, are 2.79 eV for Lu on Tl (2+), 1.39 eV for Te on Lu (+), 4.56 eV for interstitial Lu (3+), 4.76 eV for Tl on Te (3+), 4.92 eV for interstitial Tl (3+), 4.92 eV for Te on Tl (3+), 3.59 eV for the Te vacancy (2+), 3.78 eV for Te on Tl (2+, spin 1/2), 9.67 eV for Lu on Te (5+), 4.12 eV for interstitial Tl (2+, spin 1/2), 2.07 eV for interstitial Tl (+), 4.30 eV for Tl on Te (2+, spin 1/2), 8.86 eV for Lu on Te (4+, spin 1/2), 4.53 eV for interstitial Lu (2+, spin 1/2), 2.83 eV for Te on Tl (+), 8.52 eV for Lu on Te (3+), 4.02 eV for Tl on Te (+, spin 1), 8.53 eV for Lu on Te (2+, spin 1/2) and 8.76 eV for Lu on Te (+). Where a defect costs more at a greater charge, by these energies it never takes that charge with the Fermi level in the gap. Lu on Tl (2+) has 6 Te at 3.16 Å, where Tl had 6 Te at 3.43 Å.", "n-type limit: 0.51 eV, counted from the conduction-band bottom into the gap. With the Fermi level there, the Tl vacancy (−) and Tl on Lu (2−) cost nothing. This is in the growth that favours n-type doping most, with chemical potentials, counted from the elements at 0 K, of 0.00 eV for Tl, −2.44 eV for Lu and −1.09 eV for Te, in equilibrium with elemental Tl.", "In that growth, with the Fermi level at the conduction-band bottom, the formation energies, in the order in which the acceptors would pin it, are −0.51 eV for the Tl vacancy (−), −1.02 eV for Tl on Lu (2−), −1.20 eV for the Lu vacancy (3−), 1.05 eV for Te on Lu (3−), 1.09 eV for Tl on Te (3−), 1.35 eV for Tl on Te (2−, spin 1/2), 2.26 eV for interstitial Te (2−), 4.86 eV for Lu on Te (3−), 1.82 eV for Tl on Te (−, spin 1), 4.74 eV for Lu on Te (2−, spin 1/2), 2.55 eV for interstitial Te (−, spin 1/2), 2.95 eV for Te on Lu (−) and 4.71 eV for Lu on Te (−). Where a defect costs more at a greater charge, by these energies it never takes that charge with the Fermi level in the gap. For Te on Lu (5−) there is only a rough estimate from PBEsol, by which it would pin the Fermi level later. Around the Tl vacancy (−), its 6 nearest Te (at first 3.43 Å away) move by under 0.05 Å on average.", "Te on Lu (3+) and Te on Lu (2+) are left out, since each doesn't hold that charge here, and takes electrons from the valence band or from distant atoms. The Te vacancy (2−) and the Te vacancy (−) are left out, since each doesn't hold that charge here, and gives electrons to the conduction band or to distant atoms. Whether a defect holds a charge was tested only in PBEsol or r²SCAN, so a state that is left out might be held with the Fermi level between r²SCAN's band edge and HSE06's. The p-type limit lies beyond r²SCAN's own band edge, so such a state could pin the Fermi level sooner. A hole or an electron in a wide orbital that is made of a band's own states is taken to move with that band's edge from r²SCAN to HSE06. The formation energies above include that change, which is 0.14 eV for Te on Tl (3+), 0.07 eV for Te on Tl (2+, spin 1/2), 0.32 eV for Lu on Te (3−) and 0.16 eV for Lu on Te (2−, spin 1/2). Far inside a band, a charge state that wasn't calculated can form first. So may one that the defect doesn't hold at the band's edge. Such a limit can therefore be too hopeful, by up to about 1 eV."]}, "run_times": {"this_property": ["Our DFT code, r²SCAN single point, 2 runs (4 atoms): 6 s (81 k-points) and 7 s (338 k-points) on 4 vCPUs.", "Our DFT code, r²SCAN single point with band energies, 2 runs (4 atoms, 196 k-points): 7 s (bands at 14 k-points) and 10 s (bands at 99 k-points) on 4 vCPUs.", "Our DFT code, HSE06 single point with band energies (4 atoms, 108 k-points, bands at 3 k-points): 43 s on 16 vCPUs (Intel Xeon).", "Our DFT code, r²SCAN single point with band energies (4 atoms, 196 k-points, bands at 4 k-points): 11 s on 4 vCPUs (Intel Xeon).", "Our DFT code, r²SCAN DFPT Γ-point phonons, permittivity and Born charges with their ground state (4 atoms, 108 k-points, 256-point k-mesh for the density and further k-points of its own for the field's response): 3.2 min on 4 vCPUs (Intel Xeon).", "pydefect, finite-size charge corrections, 104 runs: 1 to 4 s each on 4 vCPUs (AMD EPYC), summing to 4.2 min.", "Its runs, timed or not, include those on the perfect crystal, and any on an element, but not those behind its hull of competing phases."]}}